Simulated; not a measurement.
{"formula": "VCu3Au4", "space_group": "Pmma", "property": "Bader charges", "method": {"name": "r²SCAN, with Bader's analysis of the density", "program": "our DFT code", "known_error": "In our tests on over 100 crystals, our DFT code's and VASP's mean charges of an element differed by 0.01 e in the median, and by about 0.3 e at most, in perchlorates, where our DFT code's match a calculation with all the electrons."}, "notes": ["Sites are numbered by element in the order of the structure's list, and are given only where an element's atoms differ by 0.05 e or more.", "A Bader charge is not an oxidation state: in a salt it's usually smaller, and in an alloy it also counts how the atoms share the space.", "Our own script averages the atoms' charges, and gives any maximum of the density on a bond between two like atoms of a non-metal or metalloid to those atoms.", "Electrons between the atoms, as in an electride, count as an atom's unless the density has a maximum there.", "The values leave out spin–orbit coupling.", "The remaining notes are on the crystal's structure and ground state.", "r²SCAN can give a metal moments that are too large, or that the real one lacks, and can choose the wrong order."], "structure": {"cell": {"a": 9.068, "b": 5.664, "c": 4.675}, "sites": [["V", "2a", 0, 0, 0], ["Cu", "2b", 0, 0.5, 0], ["Cu", "2e", 0.25, 0, 0.369], ["Cu", "2f", 0.25, 0.5, 0.373], ["Au", "4h", 0, 0.2536, 0.5], ["Au", "4k", 0.25, 0.2537, 0.8819]], "relaxed_in": "r²SCAN", "starting_structure": "a calculated one from the Alexandria database"}, "values": {"mean_charges_e": {"V": 1.23, "Cu": 0.3, "Au": -0.53}, "charges_of_unlike_sites_e": {"Cu1": 0.24, "Cu2": 0.29, "Cu3": 0.37}, "mean_basin_volumes_Å3": {"V": 10.3, "Cu": 11.4, "Au": 18.9}}, "ground_state": {"method": "r²SCAN", "program": "our DFT code", "energy_above_hull_meV_per_atom": 39, "magnetic_order": "antiferromagnetic"}, "run_times": {"this_property": ["Our DFT code, r²SCAN single point with Bader charges (32 atoms, 192 k-points, spin-polarised): 8.0 min on 16 vCPUs (Intel Xeon)."]}}